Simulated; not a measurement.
{"formula": "Ba3ZnNb2O9", "space_group": "P-3m1", "property": "relaxed structure and formation energy", "method": {"name": "r²SCAN", "program": "dft", "known_error": "On oxides and halides in our tests, it missed measured formation enthalpies by 0.07 eV per atom and volumes by 1% on average. Its competing phases and elements may have used any of our builds. Put on one zero, their energies agreed within 0.13 meV per atom in nine of ten, but about one magnetic run in fifty ended in another state."}, "notes": ["A learned potential took the relaxation's first steps, and DFT finished it. No distortion of lower symmetry was looked for, except any that an order of spins or orbitals brings, so the crystal may be unstable against one.", "The hull is built from a list of measured and predicted phases of these elements, in the same method. Most of those were relaxed by a learned potential and then loosely by DFT, which in a few left the potential's cell as it was.", "In our tests the cohesive energies of 22 transition metals missed by 0.4 eV per atom on average, and a compound carries its elements' errors in proportion.", "A label such as Ba1 counts that element's sites, in the structure's order.", "The formation energy is relative to bcc Ba, hcp Zn, bcc Nb and O₂ molecules.", "Our list of phases has no other structure of this formula, so none was compared.", "In a wide-gap oxide of Ti, V, Nb, Ta, Mo or W, the gap in r²SCAN is typically 0 to 15% below the measured edge of absorption, by our tests."], "structure": {"cell": {"a": 5.789, "c": 7.11}, "sites": [["Ba", "1a", 0, 0, 0], ["Ba", "2d", "1/3", "2/3", 0.3352], ["Zn", "1b", 0, 0, 0.5], ["Nb", "2d", "1/3", "2/3", 0.8227], ["O", "3e", 0.5, 0, 0], ["O", "6i", 0.1722, 0.8278, 0.6757]], "relaxed_in": "r²SCAN", "before_relaxation": {"source": "a calculated one from the Materials Project", "space_group": "P-3m1", "cell": {"a": 5.871, "c": 7.212}, "sites": [["Ba", "1a", 0, 0, 0], ["Ba", "2d", "1/3", "2/3", 0.3345], ["Zn", "1b", 0, 0, 0.5], ["Nb", "2d", "1/3", "2/3", 0.8227], ["O", "3e", 0.5, 0, 0], ["O", "6i", 0.172, 0.828, 0.6755]]}}, "values": {"formation_energy_eV_per_atom": -3.015, "energy_above_hull_meV_per_atom": 0, "cohesive_energy_eV_per_atom": 6.08, "band_gap_eV": 3.36, "gap_is_direct": false, "least_direct_gap_eV": 3.58, "density_g_per_cm3": 6.5, "volume_Å3_per_atom": 13.76, "magnetic_order": "none", "dimensions_of_bonding": 3, "is_polar": false, "nearest_neighbours_Å": {"Nb–O": 1.92, "Zn–O": 2.13, "Ba–O": 2.88}, "neighbours": {"Ba1": "12 O (6 at 2.88 and 6 at 2.89 Å) [BaO₁₂ cuboctahedron]", "Ba2": "12 O (6 at 2.90 and 6 at 2.91 Å) [BaO₁₂ cuboctahedron]", "Zn": "6 O at 2.13 Å [ZnO₆ octahedron]", "Nb": "6 O (3 at 1.92 and 3 at 2.09 Å) [NbO₆ octahedron]", "O1": "2 Nb at 2.09 Å (180° apart) and 4 Ba (2 at 2.89 and 2 at 2.91 Å)", "O2": "1 Nb at 1.92 Å, 1 Zn at 2.13 Å (Nb–O–Zn 177°) and 4 Ba (1 at 2.88, 2 at 2.90 and 1 at 2.91 Å)"}, "shortest_distances_of_other_pairs_Å": {"Ba–Nb": 3.47, "Ba–Zn": 3.54}, "lowest_mixture_of_other_formulas": [{"formula": "Ba8ZnNb6O24", "space_group": "P-3m1", "share_of_atoms": 0.867, "formation_energy_eV_per_atom": -3.136, "structure_is_by_analogy": true}, {"formula": "BaZnO2", "space_group": "P3_121", "share_of_atoms": 0.089, "formation_energy_eV_per_atom": -2.263, "structure_is_from": "the Materials Project"}, {"formula": "ZnO", "space_group": "P6_3mc", "share_of_atoms": 0.044, "formation_energy_eV_per_atom": -1.636, "structure_is_from": "the Materials Project"}], "energy_above_that_mixture_meV_per_atom": -24}, "measured": ["Measured: density 6.511 g/cm³ (1:2 ordered hexagonal perovskite, theoretical density from lattice parameters)."], "notes_on_the_results": {"notes": ["Through its 12 O, Ba1 shares faces with 6 Ba, 2 Zn and 6 Nb, and corners with 12 Ba. Through its 12 O, Ba2 shares faces with 6 Ba, 3 Zn and 5 Nb, and corners with 12 Ba. Through its 6 O, Zn shares faces with 8 Ba, and corners with 6 Nb. Through its 6 O, Nb shares faces with 8 Ba, and corners with 3 Zn and 3 Nb (Nb–O–Nb 180°).", "The relaxed crystal is itself among the listed phases, one from the Materials Project, and the Materials Project or the COD lists a sample in its space group.", "No moments survive from a start with parallel spins.", "The band gap is indirect, from A to Γ. The least direct gap lies at a point near k = (0, 0, 0.19). Here k is in the reciprocal axes of the conventional cell."]}, "run_times": {"relaxation_and_ground_state": ["r²SCAN single point, 2 runs (15 atoms): 7 s (243 k-points) and 10 s (4×4×4 k-mesh, spin-polarised) on 4 vCPUs (AMD EPYC).", "r²SCAN relaxation (15 atoms, 4×4×4 k-mesh, 5 steps): 8 s on 4 vCPUs (AMD EPYC 9R45).", "r²SCAN single point with band energies, 4 runs (15 atoms, 4×4×4 k-mesh): from 8 s (bands at 8 k-points) to 13 s (bands at 39 k-points) on 4 vCPUs (Intel Xeon), summing to 41 s.", "Together these used 4.4 vCPU-minutes."]}}